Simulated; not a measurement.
{"formula": "Fe6AlSi5", "space_group": "Immm", "property": "relaxed structure and formation energy", "method": {"name": "r²SCAN", "program": "dft", "known_error": "On alloys and other crystals with few anions or none in our tests, it missed measured formation enthalpies by 0.05 eV per atom and volumes by 1.5% on average. Its competing phases and elements may have used one too. Put on one zero, their energies agreed within 0.13 meV per atom in nine of ten, but about one magnetic run in fifty ended in another state."}, "notes": ["A learned potential took the relaxation's first steps, and DFT finished it. No distortion of lower symmetry was looked for, except any that an order of spins or orbitals brings, so the crystal may be unstable against one.", "The hull is built from a list of measured and predicted phases of these elements, in the same method. Most of those were relaxed by a learned potential and then loosely by DFT, which in a few left the potential's cell as it was.", "In our tests the cohesive energies of 22 transition metals missed by 0.4 eV per atom on average, and a compound carries its elements' errors in proportion.", "The states at the Fermi level are averaged over about 0.1 eV.", "A label such as Fe1 counts that element's sites, in the structure's order.", "The formation energy is relative to ferromagnetic bcc Fe, fcc Al and diamond Si.", "Our list of phases has no other structure of this formula, so none was compared.", "r²SCAN puts the magnetic metals Cr, Fe and Co too low in energy beside many of their compounds, so one that has been made can seem unstable, most of all where that element is among its competing phases. In our tests, the formation energies of CoSb, Co₂P, Zr₂Co, HfCo₂, FeGe, FeSi and Cr₃Si lay about 0.1 to 0.2 eV per atom above measured ones, but those of Pt's alloys with Cr or Fe (CrPt₃, FePt, FePt₃ and Fe₃Pt) lay about as far below."], "values": {"formation_energy_eV_per_atom": -0.302, "energy_above_hull_meV_per_atom": 0, "cohesive_energy_eV_per_atom": 4.88, "band_gap_eV": 0.0, "states_at_fermi_level_per_eV_per_atom": 0.13, "unenhanced_sommerfeld_coefficient_mJ_per_K2_per_mol_of_atoms": 0.31, "density_g_per_cm3": 6.77, "volume_Å3_per_atom": 10.28, "magnetic_order": "none", "dimensions_of_bonding": 3, "is_polar": false, "nearest_neighbours_Å": {"Fe–Si": 2.35, "Fe–Al": 2.4}, "neighbours": {"Fe1": "6 Si (4 at 2.35 and 2 at 2.37 Å), 2 Al at 2.40 Å and 6 Fe (1 at 2.65, 4 at 2.76 and 1 at 2.83 Å)", "Fe2": "7 Si (1 at 2.35, 3 at 2.36 and 3 at 2.39 Å), 1 Al at 2.42 Å and 6 Fe (3 at 2.69, 2 at 2.76 and 1 at 2.79 Å)", "Al": "8 Fe (4 at 2.40 and 4 at 2.42 Å) and 6 Si (4 at 2.71 and 2 at 2.74 Å)", "Si1": "8 Fe (4 at 2.35 and 4 at 2.39 Å), 2 Al at 2.74 Å and 4 Si at 2.74 Å", "Si2": "8 Fe (2 at 2.36, 2 at 2.37 and 4 at 2.39 Å), 2 Al at 2.71 Å and 4 Si (2 at 2.74 and 2 at 2.76 Å)", "Si3": "8 Fe (4 at 2.35 and 4 at 2.36 Å) and 6 Si (4 at 2.74 and 2 at 2.76 Å)"}, "shortest_distances_of_other_pairs_Å": {"Al–Al": 3.87}, "lowest_mixture_of_other_formulas": [{"formula": "Fe4AlSi3", "space_group": "P4/mmm", "share_of_atoms": 0.667, "formation_energy_eV_per_atom": -0.295, "structure_is_from": "Alexandria"}, {"formula": "FeSi", "space_group": "P2_13", "share_of_atoms": 0.333, "formation_energy_eV_per_atom": -0.276, "structure_is_from": "the Materials Project"}], "energy_above_that_mixture_meV_per_atom": -13}, "structure": {"cell": {"a": 3.873, "b": 5.481, "c": 11.617}, "sites": [["Fe", "4g", 0, 0.2584, 0], ["Fe", "8l", 0, 0.2457, 0.3302], ["Al", "2b", 0, 0.5, 0.5], ["Si", "2c", 0.5, 0.5, 0], ["Si", "4i", 0, 0, 0.1636], ["Si", "4j", 0.5, 0, 0.3326]], "relaxed_in": "r²SCAN", "before_relaxation": {"source": "a guess, made by putting other elements into another crystal's structure, and relaxing or resizing it with learned potentials", "space_group": "Immm", "cell": {"a": 3.873, "b": 5.483, "c": 11.618}, "sites": [["Fe", "4g", 0, 0.2581, 0], ["Fe", "8l", 0, 0.2459, 0.3303], ["Al", "2b", 0, 0.5, 0.5], ["Si", "2c", 0.5, 0.5, 0], ["Si", "4i", 0, 0, 0.1636], ["Si", "4j", 0.5, 0, 0.3327]]}}, "notes_on_the_results": {"notes": ["The relaxed crystal is itself among the listed phases, one built by analogy with a form of Ti₅Fe₆Al.", "No lower state came from starting with parallel or opposed spins."]}, "run_times": {"relaxation_and_ground_state": ["The learned potential PET-OMat, first guess at the structure, which DFT may not use (12 atoms): 8 s on 4 vCPUs (AMD EPYC).", "r²SCAN single point, 2 runs (12 atoms): 10 s (360 k-points, light settings) and 11 s (64 k-points, spin-polarised) on 4 vCPUs (AMD EPYC).", "r²SCAN single point, 14 runs: from 7 s (12 atoms, 360 k-points, spin-polarised, light settings) to 17 s (24 atoms, 180 k-points, spin-polarised, light settings) on 16 vCPUs, summing to 2.3 min.", "r²SCAN relaxation, 3 runs (12 atoms): from 8 s (320 k-points, 6 steps) to 19 s (243 k-points, spin-polarised, 8 steps) on 16 vCPUs (AMD EPYC), summing to 46 s.", "r²SCAN single point, 2 runs (spin-polarised, light settings): 1.8 min (12 atoms, 320 k-points) and 3.4 min (24 atoms, 160 k-points) on 16 vCPUs (AMD EPYC).", "r²SCAN single point with band energies (12 atoms, 360 k-points, bands at 307 k-points): 12 s on 16 vCPUs (AMD EPYC).", "Together these used 2.3 vCPU-hours."]}}